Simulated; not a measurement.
{"material": "P4₂/nmc HfO₂(100), distorted by relaxation, on Im-3m Fe(110)", "what": "A dielectric film's permittivity, and the inverse capacitance of its ideal interface, calculated in r²SCAN+rVV10", "check_against_measurements": "The interface capacitance from this method failed its check against measurements, so it is only an ideal, abrupt interface's and shouldn't be taken for a real device's. On six measured capacitors it did worse than guessing, being about 60 m²/F too low for two of amorphous Al₂O₃, for which sapphire stood in, and from 7 too low to 9 too high for the others. The permittivities were far better than guessing, but also missed the bars that were set beforehand: the static one through a few crystals with soft modes, and the electronic one narrowly.", "cell": {"method": "Both lattices are from r²SCAN+rVV10 in VASP, and the electrode is strained to fit the film. This is the pair's smallest fit, whose faces needn't be those that would grow. The learned potential PET-MAD, with D3's dispersion, relaxed 32 placings and chose the endings and how the two lie. The potential has no spin, so it held the electrode rigid, with stand-ins for any Fe or Co. r²SCAN+rVV10 in our DFT code then relaxed the stack to 0.01 eV/Å, within any symmetry that it nearly had, and with the electrode's last 3 Å held where that potential left it. In DFT the electrode started as a ferromagnet. It wasn't searched for unstable modes, and nothing tests whether the two would react.", "film": {"bulk_lattice_lengths_A": [3.564, 3.564, 5.152], "atoms": 78, "thickness_between_outer_atoms_A": 22.3, "plane_at_the_interface_before_relaxing": "2 Hf and 4 O"}, "electrode": {"bulk_lattice_lengths_A": [2.855, 2.855, 2.855], "atoms": 30, "thickness_between_outer_atoms_A": 8.1, "plane_at_the_interface_before_relaxing": "6 Fe", "strain_in_the_plane": "+4.2% and +1.9%"}, "shortest_distance_across": "1.97 Å, from the electrode's Fe to the film's O"}, "warnings": ["Some of these results are doubtful; see the notes after them."], "with_frozen_ions": {"method": "r²SCAN+rVV10, with electrons and then holes drawn in by a charged sheet over the film. The ions are frozen.", "program": "our DFT code", "no_value": "The gate changed the filling of the film's own levels by more than our limit, which is 2% of the added carriers, with both electrons and holes. That says nothing of a real stack's leakage, since this functional's gaps are too narrow and the levels may belong to the film's cut faces."}, "bulk_crystal": {"method": "The dielectric response of the film's bulk crystal in r²SCAN+rVV10, along the film's normal, at 0 K and in a fixed cell", "program": "our DFT code", "known_error": "Against measurements, the electronic value was 5% too high on average (41 crystals). The static one was a median of 5% off (43), but up to 60% too high where a mode is soft, and over three times too high in rutile.", "warnings": ["Some of these results are doubtful; see the notes after them."], "pressure_at_this_lattice_GPa": 1.3, "static_permittivity": 89.9, "electronic_permittivity": 4.92, "notes_on_the_results": {"warnings": ["The static dielectric tensor may be off by 0.2% because a polar mode is soft. Rerun with .accuracy('high') and without any SCF tolerance, then compare the two tensors."]}}, "structure": {"about": "As relaxed above. The first 78 atoms are the film's.", "cell_in_the_plane_A": [[0.0, 5.152], [-7.128, 0.0]], "symbols": "Hf O O Hf O O Hf O O Hf O O Hf O O Hf O O Hf O O Hf O O Hf O O Hf O O Hf O O Hf O O Hf O O Hf O O Hf O O Hf O O Hf O O Hf O O Hf O O Hf O O Hf O O Hf O O Hf O O Hf O O Hf O O Hf O O Fe Fe Fe Fe Fe Fe Fe Fe Fe Fe Fe Fe Fe Fe Fe Fe Fe Fe Fe Fe Fe Fe Fe Fe Fe Fe Fe Fe Fe Fe", "positions_A": "-3.56 1.88 37.33; -1.82 0.69 37.62; -1.76 3.14 37.63; -1.78 4.46 36.09; -3.58 0.57 35.66; -3.49 3.18 35.72; -3.82 2.19 33.92; -1.89 1.49 33.64; -1.45 4.07 33.93; -2.00 -0.13 32.22; -3.80 0.94 32.11; -3.61 3.49 32.34; -3.68 2.50 30.45; -2.06 1.14 30.31; -1.80 3.74 30.57; -1.90 -0.38 28.68; -3.60 0.50 28.06; -3.11 3.04 28.52; -3.79 2.20 26.76; -1.81 1.66 26.25; -1.32 4.25 26.72; -2.00 -0.06 24.97; -3.85 0.99 24.94; -3.57 3.56 25.19; -3.66 2.52 23.30; -2.07 1.15 23.15; -1.78 3.74 23.40; -1.87 -0.38 21.49; -3.58 0.48 20.88; -3.06 3.04 21.36; -3.77 2.19 19.63; -1.79 1.65 19.05; -1.27 4.26 19.54; -2.00 -0.08 17.73; -3.87 1.04 17.77; -3.53 3.60 18.11; -3.64 2.53 16.24; -2.06 1.15 15.99; -1.80 3.64 16.21; -0.02 1.84 37.33; -5.33 0.72 37.64; -5.35 3.15 37.56; -5.35 4.51 36.09; -7.15 0.47 35.85; -0.05 3.08 35.77; -7.22 2.38 33.81; -5.55 1.16 33.86; -5.40 3.74 34.08; -5.44 -0.34 32.29; -0.07 0.65 31.86; 0.37 3.18 32.01; -0.26 2.20 30.31; -5.41 1.62 29.90; -4.89 4.24 30.30; -5.57 -0.07 28.56; -0.29 0.98 28.52; -0.02 3.55 28.76; -0.11 2.52 26.87; -5.64 1.16 26.73; -5.35 3.74 26.98; -5.45 -0.38 25.08; -0.02 0.49 24.46; 0.47 3.05 24.93; -0.22 2.20 23.18; -5.37 1.66 22.66; -4.87 4.25 23.14; -5.57 -0.06 21.38; -0.28 1.00 21.36; 0.00 3.57 21.62; -0.09 2.52 19.73; -5.63 1.14 19.57; -5.33 3.72 19.84; -5.41 4.77 17.90; 0.00 0.45 17.28; -6.58 3.05 17.79; -0.27 2.18 16.14; -5.49 1.84 15.31; -4.68 4.32 15.99; -6.62 2.83 6.00; -0.68 1.97 7.95; -6.62 2.82 9.92; -0.72 1.96 11.87; -6.64 2.84 13.69; -1.87 3.69 6.00; -3.06 2.83 7.95; -1.87 3.69 9.92; -3.03 2.86 11.90; -1.81 3.72 13.98; -4.24 4.54 6.00; -5.43 3.69 7.95; -4.23 4.57 9.92; -5.40 3.72 11.86; -4.30 4.55 14.08; -6.62 0.25 6.00; -0.68 4.54 7.95; -6.64 0.24 9.90; -0.70 4.55 11.89; -6.64 0.24 13.80; -1.87 1.11 6.00; -3.06 0.25 7.95; -1.88 1.10 9.93; -3.08 0.26 11.95; -1.91 1.18 13.91; -4.24 1.97 6.00; -5.43 1.11 7.95; -4.23 1.99 9.92; -5.46 1.10 11.82; -4.29 2.00 13.67"}, "notes_on_the_results": {"warnings": ["In the film's middle, bonds have changed by 0.31 Å rms and the spacing by +0.8%. So it is no longer quite the named crystal."]}, "run_times": ["structure search with the learned potential PET-MAD and D3 (108 atoms): 150 s on 16 vCPUs (Intel Xeon).", "r²SCAN+rVV10 relaxation of the stack in our DFT code (108 atoms): 2,220 s on 32 vCPUs (AMD EPYC).", "r²SCAN+rVV10 gating of the stack in our DFT code, with no result, 2 runs: 1,983 to 1,984 s each on 32 vCPUs (AMD EPYC).", "r²SCAN+rVV10 dielectric response of the bulk crystal in our DFT code (6 atoms): 34 s on 16 vCPUs (AMD EPYC)."]}